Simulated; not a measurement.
{"formula": "Zr9Co7In14", "space_group": "Fm-3m", "property": "surface energy and work function", "of": {"face": "(1 0 0)", "terminations": ["Co, with 2 In at 0.37 Å beneath it as cut", "4 In, with 4 Zr at 0.66 Å beneath it as cut"]}, "method": {"name": "r²SCAN on a slab", "program": "dft"}, "notes": ["The cut breaks 22.7 Zr–In (2.97 to 3.27 Å), 18.2 In–In (2.98 to 3.64 Å), 4.5 Co–In (2.67 Å), 4.5 Zr–Co (2.64 Å) and 1.1 Co–Co (2.95 Å) bonds per nm², for the two new faces together.", "The slab's two sides differ, so its energy and stress are their means, and any pair of numbers is in the order of the terminations.", "The slab is bare and stoichiometric. A learned potential (PET-OMat) chose its cut and starting positions, from which r²SCAN relaxed it, with its middle held.", "The remaining notes are on the crystal's structure and ground state.", "r²SCAN puts the magnetic metals Cr, Fe and Co too low in energy beside many of their compounds, so one that has been made can seem unstable, most of all where that element is among its competing phases.", "r²SCAN can give a metal moments that are too large, or that the real one lacks, and can choose the wrong order."], "caution": "Some of these results are doubtful; see the notes after them.", "values": {"mean_surface_energy_J_per_m2": null, "work_function_eV": null}, "structure": {"cell": {"a": 13.278}, "sites": [["Zr", "4a", 0, 0, 0], ["Zr", "32f", 0.3789, 0.3789, 0.3789], ["Co", "4b", 0.5, 0.5, 0.5], ["Co", "24e", 0.2776, 0, 0], ["In", "8c", 0.25, 0.25, 0.25], ["In", "48h", 0, 0.1707, 0.1707]], "relaxed_in": "r²SCAN", "starting_structure": "a calculated one from the Materials Project", "slab": {"atoms": 60, "thickness_A": 13.3, "surface_cell": {"a": 9.39, "b": 9.39, "gamma": 90.0}}}, "ground_state": {"method": "r²SCAN", "program": "dft", "energy_above_hull_meV_per_atom": 17, "magnetic_order": "ferromagnetic"}, "notes_on_the_results": {"notes": ["The slab, or the cell that it's set against, may not have kept the crystal's state of spins and orbitals. More than 3.5 Å below the face, neighbouring atoms move 0.5 Å against each other as the slab relaxes, so it may no longer be a piece of this crystal. So its figures are unreliable, and none is given as a value."], "on_the_method": {"known_error": "None applies, since it gives no value."}}, "run_times": {"this_property": ["The learned potential PET-OMat, first guess at the structure, which DFT may not use (30 atoms): 10 s on 4 vCPUs (AMD EPYC).", "The learned potential PET-OMat, screening and relaxations of candidate slabs, 3 runs (at most 96 atoms): from 44 s (1 face) to 2.2 min (4 faces) on 16 vCPUs, summing to 4.0 min.", "r²SCAN relaxation in a fixed cell, 4 runs (spin-polarised, cell with vacuum): from 2.4 min (60 atoms, 16 k-points, 6 steps) to 4.8 min (60 atoms, 16 k-points, 10 steps) on 16 vCPUs, summing to 16 min.", "r²SCAN single point, 5 runs (spin-polarised): from 2.8 min (30 atoms, 324 k-points) to 6.3 min (90 atoms, 30 k-points, cell with vacuum) on 16 vCPUs, summing to 22 min.", "r²SCAN single point, 2 runs (spin-polarised): 14 s (60 atoms, 36 k-points, cell with vacuum) and 15 s (30 atoms, 420 k-points) on one H100 GPU.", "Together these used 11 vCPU-hours and 29 s of an H100.", "These runs were for 4 cuts of its faces together."]}}